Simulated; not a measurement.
{"formula": "Ca2Pd3Al", "space_group": "R-3m", "property": "optical response and colour of a metal", "method": {"name": "r²SCAN", "program": "dft", "known_error": "In our tests on 21 metals, its reflectance near 633 nm missed the measured one by 4 percentage points in the median, but by 19 to 28 in copper, TiN and AuAl₂, and in an earlier test by 38 in VN."}, "notes": ["The spectrum is that of independent particles, without local fields or spin–orbit coupling. The free electrons' damping isn't calculated, but taken as 0.1 eV. The transitions between bands are smeared by 0.1 eV, and their lifetimes, which would smooth peaks and dips, are left out.", "A reflectance is a flat surface's at normal incidence, and the colour is that of its mirror reflection in daylight. They and ε are means over polarisations. The film is free-standing and has that mean ε, and the sunlight is AM1.5G. The sphere is far smaller than the wavelength, and a value for a range is a mean over photon energy. The dip is the lowest clear local minimum from 390 to 750 nm, and its place is only rough.", "The lowest plasmon is taken as the first energy at which ε₁ rises through zero with an ε₂ under 2, or under 5 if that zero is sharp. The strongest peak of energy loss can lie far higher. Over 8 eV ε₁ often grazes zero, so the plasmon can be many eV wide, and another zero could have counted. Its energy hasn't been tested against measurement."], "values": {"unscreened_plasma_energy_of_free_electrons_eV": 4.45, "least_unscreened_plasma_energy_over_polarisations_eV": 3.83, "polarisation_of_plasmon_and_onset": "along c", "lowest_plasmon_eV": 9.07, "interband_onset_eV": null, "reflectance_percent": {"450 nm": 44, "550 nm": 65, "633 nm": 69, "650 nm": 70}, "permittivity_at_633_nm": {"ε1": -11, "ε2": 13}, "dip_in_reflectance": {"wavelength_nm": 460, "reflectance_percent": 44}, "interband_ε2": {"0.5 eV": 25, "0.75 eV": 46, "1 eV": 41, "1.25 eV": 36, "1.5 eV": 29, "2 eV": 12, "3 eV": 8.5, "5 eV": 5.0}, "plasmonic_quality_−ε1/ε2_at_633_nm": 0.85, "colour_CIELAB": {"L*": 84, "a*": -1, "b*": 17, "C*": 17}, "sunlight_absorbed_by_an_opaque_piece_percent": 35, "daylight_through_a_10_nm_film_percent": 38, "width_of_hyperbolic_range_eV": 0.0, "absorption_of_a_small_sphere_in_water_um2_per_um3": {"400 to 700 nm": 27, "700 to 1350 nm": 3.7}, "mean_interband_ε2_from_800_to_2500_nm": 37}, "structure": {"cell": {"a": 5.668, "c": 12.194}, "sites": [["Ca", "6c", 0, 0, 0.3718], ["Pd", "9d", 0.5, 0, 0.5], ["Al", "3a", 0, 0, 0]], "relaxed_in": "r²SCAN", "starting_structure": "a calculated one from the Alexandria database"}, "ground_state": {"method": "r²SCAN", "program": "dft", "energy_above_hull_meV_per_atom": 0, "magnetic_order": "none"}, "notes_on_the_results": {"notes": ["The free electrons' plasma energy is 4.45 eV (3.8 across c and 5.5 along c). The plasmon is given for light polarised along c, where the crystal conducts best. That polarisation's ε₁ first rises through zero at 2.71 eV, but with an ε₂ of 6.2 that is too damped to count as a plasmon. The lowest zero that is sharp, or has little loss, is the plasmon at 9.07 eV.", "Up to 8 eV, the mean ε₂ of the transitions between bands has a local peak of 44 at 0.8 eV. For light polarised along c, the ε₂ of the transitions between bands is already over 1 at 0.3 eV, the lowest energy that is looked at, so no onset is given. A clear window, in which it stays under 1 just above the plasmon, is looked for only where the plasmon lies under 5 eV.", "At 633 nm, by axis, ε is −10 + 16i across c and −13 + 7.8i along c. Depending on the polarisation, it reflects 65% across c and 78% along c, a contrast of 13 points.", "Between 0.5 and 5 eV, a small sphere of it in water absorbs with its most prominent peak at 2.55 eV, where its cross-section for each volume is 40 μm² per μm³ and ε is −2.6 + 4.8i for the polarisation that absorbs most. By 5 eV that cross-section has risen further, to 75. The sphere's plasmon needs ε₁ near −3.5 and a small ε₂.", "From 0.58 eV to 1.22 eV, ε₁ is negative for one polarisation and positive for another, and that is the widest of several such stretches. But to count as hyperbolic it has to be larger in size than ε₂ in both, and no such range is 0.05 eV wide. Within that stretch it comes nearest at 0.71 eV, where ε is 13 + 35i across c and −38 + 80i along c."]}, "run_times": {"this_property": ["r²SCAN single point with independent-particle optics (6 atoms, 676 k-points, 59 empty bands): 29 min on 4 vCPUs (AMD EPYC)."]}}